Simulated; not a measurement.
{"formula": "In2BiSe", "space_group": "I4_1/amd", "property": "orbital make-up of the electronic states", "method": {"name": "r²SCAN+rVV10, with Löwdin's projections of the states", "program": "our DFT code", "known_error": "In our tests on 61 crystals, our DFT code and VASP agreed within 0.05 eV on a centre and 1 point on a share nine times in ten, but another choice of orbitals often changes a share by 10 to 60% of itself, and typically moves a centre by 0.1 eV, or by 0.3 for an early metal's d and 0.7 for a metal's p."}, "notes": ["Our DFT code projects the states on free atoms' orbitals, made orthogonal by Löwdin's method, and our own script averages over energy, so counts and shares are approximate.", "A shell's centre is the mean energy of the middle 80% of its filled states, over all its element's atoms, and its marks are the means around their 10% and 90% points. Its count includes its share of the bonds, so a formally empty shell has one too.", "Energies are from the Fermi level, and states are counted down to −17 eV. A shell may have gaps between its marks, so its centre is a mean and needn't be a level. Weight in a distant band can pull a mark far out, and the centre too.", "Densities of states are of both spins, and are converged to about 5%, except beside narrow peaks and in dips. Those at the Fermi level are averaged over about 0.1 eV, so beside a steep edge they take in its tail.", "The rest of the states lies in shells that aren't named, such as most elements' outer s, or in no orbital, as between the atoms.", "These states are calculated without spin–orbit coupling, which would split Bi 6p, In 5p and Se 4p."], "values": {"filled_shells": {"In 5s": {"electrons_per_atom": 1.3, "centre_eV": -4.96, "lower_mark_eV": -8.4, "upper_mark_eV": -1.1}, "In 5p": {"electrons_per_atom": 1.5, "centre_eV": null, "lower_mark_eV": null, "upper_mark_eV": -1.0}, "Bi 6s": {"electrons_per_atom": 1.6, "centre_eV": -10.95, "lower_mark_eV": -11.9, "upper_mark_eV": -6.3}, "Bi 6p": {"electrons_per_atom": 3.3, "centre_eV": -2.8, "lower_mark_eV": -6.1, "upper_mark_eV": -0.7}, "Se 4p": {"electrons_per_atom": 4.5, "centre_eV": -3.34, "lower_mark_eV": -6.1, "upper_mark_eV": -1.3}}, "states_at_the_fermi_level_per_eV_per_atom": 0.28, "mean_states_per_eV_per_atom_in_ranges_from_the_fermi_level": {"−1.5 to 0 eV": 0.41, "−0.3 to 0 eV": 0.26, "0 to 0.3 eV": 0.31, "0 to 1.5 eV": 0.36}, "shares_at_the_fermi_level_percent": {"In 5s": 30, "In 5p": 25, "Bi 6p": 25, "Se 4p": 13, "Bi 6s": 2, "the rest": 4}, "states_at_the_fermi_level_per_eV_per_atom_of_its_element": {"In 5s": 0.17, "In 5p": 0.14, "Bi 6s": 0.024, "Bi 6p": 0.29, "Se 4p": 0.15}}, "structure": {"origin_choice": 2, "cell": {"a": 6.048, "c": 11.969}, "sites": [["In", "8e", 0, 0.25, 0.1369], ["Bi", "4a", 0, 0.75, 0.125], ["Se", "4b", 0, 0.25, 0.375]], "relaxed_in": "r²SCAN+rVV10", "starting_structure": "a calculated one from the Alexandria database"}, "ground_state": {"method": "r²SCAN+rVV10", "program": "our DFT code", "energy_above_hull_meV_per_atom": 44, "magnetic_order": "none"}, "notes_on_the_results": {"notes": ["Part of In 5p lies far down, among the s bands, which pull its lower mark down to −12.7 eV, and can pull its centre too, which comes out at −4.71 eV, so neither is given as a value.", "Within 1.5 eV of the Fermi level the density of states, per eV and atom and averaged over about 0.1 eV, is highest (0.61) at the lower end of that range. Within 1.5 eV of the Fermi level it is lowest (0.25) at −0.20 eV."]}, "run_times": {"this_property": ["Our DFT code, r²SCAN+rVV10 single point with density of states (8 atoms, 7×7×7 k-mesh, 12×12×12 k-mesh for the density of states): 21 s on 16 vCPUs (AMD EPYC)."]}}